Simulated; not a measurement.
{"formula": "CaMn2O4", "space_group": "P2_1/m", "property": "altermagnetism and spin splitting", "method": {"name": "r²SCAN+U (U = 1.7 eV on Mn)", "program": "dft", "known_error": "Its classing of a given order agreed with a second analysis for all 137 antiferromagnets in our tests, so it is as sure as the calculated order and structure."}, "notes": ["The remaining notes are on the crystal's structure and ground state.", "In our tests on oxides, the gap in r²SCAN with a U missed measured ones by 0.5 eV on average, and was about as often too wide as too narrow.", "r²SCAN+U can choose the wrong magnetic order, or give one to a crystal that really has none."], "structure": {"cell": {"a": 5.09, "b": 11.07, "c": 6.188, "beta": 96.24}, "sites": [["Ca", "2e", 0.1324, 0.25, 0.2802], ["Ca", "2e", 0.4986, 0.25, 0.8056], ["Mn", "2a", 0, 0, 0], ["Mn", "2c", 0, 0, 0.5], ["Mn", "4f", 0.4999, 0.0139, 0.2572], ["O", "4f", 0.1729, 0.5983, 0.7259], ["O", "4f", 0.2015, 0.5909, 0.2204], ["O", "4f", 0.3089, 0.1101, 0.0375], ["O", "4f", 0.3164, 0.1014, 0.5367]], "relaxed_in": "r²SCAN+U (U = 1.7 eV on Mn)", "starting_structure": "a calculated one from the Materials Project"}, "values": {"is_altermagnet": false, "largest_spin_moment_within_a_sphere_μB": 3.31, "best_other_order_less_best_altermagnet_meV_per_magnetic_atom": -1.4}, "measured": ["Measured on CaMn2O4 (orthorhombic, Pbcm): ordered moment 3.6 μB (for Mn, 4.2 K)."], "ground_state": {"method": "r²SCAN+U", "program": "dft", "energy_above_hull_meV_per_atom": 41, "magnetic_order": "antiferromagnetic"}, "notes_on_the_results": {"notes": ["In the calculated order, spins are opposed in all of the Mn2–Mn3 pairs at 2.82 Å and in all of the Mn1–Mn3 pairs at 2.85 Å. An element's sites are numbered as they come in the structure. The real crystal's pattern can be another.", "It isn't an altermagnet, since a translation takes one spin's atoms to the other's, which makes the two spins' bands the same at every k-point. Of the orders that were searched, the best altermagnet lies 1.4 meV per Mn higher. That compares the best order of each sort on the structure and k-points of the search's rougher runs, and so leaves out what each gains by relaxing. The two oppose about the same shares of the near pairs of spins, so a list of orders by those shares may show them as one.", "The remaining notes are on the crystal's structure and ground state.", "The crystal's relaxation began in space group P-1 with 28 atoms in the primitive cell, and ended within 0.03 Å of the higher symmetry of space group P2_1/m.", "The crystal lies 41 meV per atom above another structure of this formula, a measured one (COD 9012372) in space group Pbcm."]}}